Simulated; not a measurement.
{"formula": "Li7AsN4", "space_group": "P4_2/nmc", "property": "relaxed structure and formation energy", "method": {"name": "r²SCAN", "program": "dft", "known_error": "On compounds other than oxides and halides in our tests, it missed measured formation enthalpies by 0.06 eV per atom and volumes by 1.6% on average. Its competing phases and elements may have used any of our builds. Put on one zero, their energies agreed within 0.13 meV per atom in nine of ten, but about one magnetic run in fifty ended in another state."}, "notes": ["A learned potential took the relaxation's first steps, and DFT finished it. No distortion of lower symmetry was looked for, except any that an order of spins or orbitals brings, so the crystal may be unstable against one.", "The hull is built from a list of measured and predicted phases of these elements, in the same method. Most of those were relaxed by a learned potential and then loosely by DFT, which in a few left the potential's cell as it was.", "A label such as Li1 counts that element's sites, in the structure's order.", "The formation energy is relative to bcc Li, black As (not its usual form) and N₂ molecules.", "Our list of phases has no other structure of this formula, so none was compared.", "The gap in r²SCAN is typically 20 to 30% too narrow, by our tests."], "structure": {"origin_choice": 2, "cell": {"a": 6.701, "c": 4.83}, "sites": [["Li", "2a", 0.75, 0.25, 0.75], ["Li", "4d", 0.25, 0.25, 0.1527], ["Li", "8f", 0.0136, 0.9864, 0.25], ["As", "2b", 0.75, 0.25, 0.25], ["N", "8g", 0.25, 0.5241, 0.9631]], "relaxed_in": "r²SCAN", "before_relaxation": {"source": "a guess, made by putting other elements into another crystal's structure, and relaxing or resizing it with learned potentials", "space_group": "P4_2/nmc", "origin_choice": 2, "cell": {"a": 6.701, "c": 4.826}, "sites": [["Li", "2a", 0.75, 0.25, 0.75], ["Li", "4d", 0.25, 0.25, 0.156], ["Li", "8f", 0.0142, 0.9858, 0.25], ["As", "2b", 0.75, 0.25, 0.25], ["N", "8g", 0.25, 0.5241, 0.9631]]}}, "values": {"formation_energy_eV_per_atom": -0.607, "energy_above_hull_meV_per_atom": 0, "cohesive_energy_eV_per_atom": 3.36, "band_gap_eV": 3.42, "gap_is_direct": true, "least_direct_gap_eV": 3.42, "density_g_per_cm3": 2.75, "volume_Å3_per_atom": 9.04, "magnetic_order": "none", "dimensions_of_bonding": 3, "is_polar": false, "nearest_neighbours_Å": {"As–N": 1.83, "Li–N": 2.05}, "neighbours": {"Li1": "4 N at 2.05 Å, 4 Li at 2.24 Å and 2 As at 2.42 Å", "Li2": "4 N (2 at 2.05 and 2 at 2.37 Å, the nearest two 127° apart) [LiN₄ tetrahedron, uneven bonds, angles 102 to 127°]", "Li3": "4 N (2 at 2.06 and 2 at 2.11 Å), 5 Li (1 at 2.24, 2 at 2.42 and 2 at 2.43 Å) and 1 As at 2.50 Å [2 more As at 3.29 Å]", "As": "4 N at 1.83 Å and 6 Li (2 at 2.42 and 4 at 2.50 Å)", "N": "1 As at 1.83 Å and 7 Li (6 at 2.05 to 2.11 and 1 at 2.37 Å)"}, "lowest_mixture_of_other_formulas": [{"formula": "LiN", "space_group": "Immm", "share_of_atoms": 0.667, "formation_energy_eV_per_atom": -0.388, "structure_is_from": "OQMD"}, {"formula": "Li3As", "space_group": "P6_3/mmc", "share_of_atoms": 0.333, "formation_energy_eV_per_atom": -0.823, "structure_is_from": "the Materials Project"}], "energy_above_that_mixture_meV_per_atom": -74}, "notes_on_the_results": {"notes": ["Through its 4 N, Li1 shares edges with 4 Li and 2 As, and corners with 16 Li (Li–N–Li 111 to 177°). Through its 4 N, Li2 shares edges with 6 Li, and corners with 12 Li (Li–N–Li 96 to 177°) and 4 As. Through its 4 N, Li3 shares edges with 5 Li and 1 As, and corners with 14 Li (Li–N–Li 96 to 166°) and 2 As. Through its 4 N, As shares edges with 6 Li, and corners with 16 Li.", "The relaxed crystal is itself among the listed phases, one built by analogy with a form of Li₇VN₄.", "No moments survive from a start with parallel spins.", "The band gap is direct, at Γ."]}, "run_times": {"relaxation_and_ground_state": ["The learned potential PET-MAD, first guess at the structure, which DFT may not use (24 atoms): 12 s on 4 vCPUs (AMD EPYC).", "r²SCAN single point, 2 runs (24 atoms): 16 s (160 k-points) and 18 s (48 k-points, spin-polarised) on 4 vCPUs (Intel Xeon).", "r²SCAN relaxation (24 atoms, 48 k-points, 7 steps): 22 s on 4 vCPUs (Intel Xeon).", "r²SCAN single point with band energies (24 atoms, 48 k-points, bands at 46 k-points): 9 s on 16 vCPUs (Intel Xeon).", "r²SCAN single point with band energies (24 atoms, 48 k-points, bands at 3 k-points): 13 s on 4 vCPUs (Intel Xeon).", "Together these used 7.8 vCPU-minutes."]}}